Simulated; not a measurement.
{"formula": "LaHfNbIr2", "space_group": "I-4m2", "property": "Mössbauer parameters", "of": {"nucleus": "193Ir"}, "method": {"name": "r²SCAN", "program": "dft", "known_error": "These runs use's own PAW data, which differ from the ground state's."}, "notes": ["Spin–orbit coupling is left out, which can move the gradients at and beside Hf and Ir. In our tests it moved some heavy elements' by next to nothing, and Bi's in Bi₂Se₃ by over half."], "values": {"sites": {"Ir": {"isomer_shift_mm_per_s": 2.64, "quadrupole_splitting_mm_per_s": -3.65, "Vzz_1e21_V_per_m2": -23.4, "asymmetry": 0.24, "Vzz_axis": "along c (towards a neighbouring Ir)"}}}, "structure": {"cell": {"a": 4.504, "c": 10.736}, "sites": [["La", "2a", 0, 0, 0], ["Hf", "2c", 0, 0.5, 0.25], ["Nb", "2d", 0, 0.5, 0.75], ["Ir", "4e", 0, 0, 0.376]], "relaxed_in": "r²SCAN", "starting_structure": "a calculated one from the Alexandria database"}, "ground_state": {"method": "r²SCAN", "program": "dft", "energy_above_hull_meV_per_atom": 17, "magnetic_order": "none"}, "notes_on_the_results": {"notes": ["The parameters are for atoms at rest. Velocities are for the γ ray of 73 keV. The splitting has the sign of eQVzz, for the ground level's tabulated quadrupole moment Q of +751 mb (Stone, IAEA, INDC(NDS)-0833, 2021).", "By Löwdin's projections in the DFT code, Ir's d orbitals hold 7.92 electrons, and dxy + dx²−y² − (dxz + dyz)/2 − dz² is −0.01, with z along the axis of Vzz. These counts move charge from anions to cations, so they compare only between sites with like neighbours, and to about 0.03 electron. A positive imbalance makes Vzz more positive, but uneven p orbitals, which aren't counted, often outweigh it.", "The isomer shift is against Ir metal, from the density at the nucleus by a straight line that is fitted to the measured shifts of 7 sites. So few sites make the known error itself unsure, and five of them are complex ions, which we calculated in salts of our own choice."]}, "run_times": {"this_property": ["r²SCAN single point with electric field gradients (5 atoms, 3,888 k-points): 2.3 min on 4 vCPUs (Intel Xeon).", "r²SCAN single point with electric field gradients on a coarser k-mesh as a check (5 atoms, 1,600 k-points): 43 s on 4 vCPUs (Intel Xeon).", "r²SCAN single point (5 atoms, 864 k-points): 29 s on 4 vCPUs (AMD EPYC).", "Together these used 14 vCPU-minutes."]}}